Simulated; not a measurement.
{"material": "Nb₅Si₃ on AlGaN₂(0001)", "family": "contacts to nitride semiconductors", "design": {"semiconductor": "AlGaN2", "face": "(0001)", "contact": "Nb5Si3"}, "name": "Nb₅Si₃ on AlGaN₂(0001)", "semiconductor": "AlGaN2", "semiconductor_face": "(0001)", "contact": "Nb5Si3", "contact_structure": "relaxed from COD 1528784", "contact_space_group": "I4/mcm", "spin": "none, so any magnetic order is left out", "terminating_element": null, "segregated_element": null, "method": "Periodic cells of alternating semiconductor and contact, each with two interfaces and its own orientation of the contact, which takes the strain. The learned potential PET-MAD chose each cell's endings and arrangement. Our DFT code then relaxed all but the semiconductor's middle in r²SCAN (PAW, 480 eV). A barrier joins r²SCAN's Fermi level to the bulk's HSE06 band edges through the electrostatic potential in that middle, with spin–orbit coupling in the valence edge. It is the named face's, and the interface energy is the mean of that face's and the opposite one's. The interface energy is against the bulk semiconductor and the strained contact, whose strain energy is the learned potential's, at the chemical potentials given, which are in the middle of any range that is left free, and against the pure element for any added atoms. That with no reservoir has each cell at the potentials that favour it least, of those that the two crystals allow with the difference between the two mixed elements held as given. A relaxation has settled once its forces are under 0.12 eV/Å and the next step promises under 0.03 eV, or once they are under 0.35 eV/Å and two steps have gained under 0.03 eV.", "check_against_measurements": {"summary": "This method failed its comparison with measurements on such contacts. Against published electron barriers of 13 contacts on GaN and AlN, it was 1.16 eV off (root mean square), though studies of n-type and p-type layers differ by more than that among themselves. Within one study, the difference between two contacts was 1.00 eV off, which is worse than the 0.42 eV of predicting none. AlGaN₂, BN, most compounds and interface energies are unchecked. That comparison came before the search was made to favour stoichiometric faces, and a rerun of most of its cases was still worse than predicting none. The calculated gaps of GaN and AlN are 3.15 and 5.61 eV, against a measured 3.43 (Liu et al., MRS Proceedings) and 6.02 (Physical Review B 82, 075208, 2010). So these values are this method's, and aren't known to be a real contact's.", "properties": {}}, "notes": ["with one cell, the barrier is that of the arrangement found, and another search could give a different one", "across this face the ordered alloy is a stack of pure planes, and each face is tried with only three of its four endings, so which parent compound's layer the contact meets, and a surplus of up to a plane, needn't be a preference", "on this polar face the barrier is rough, as the potential's slope in the semiconductor's middle is followed in a straight line to the face", "every interface is clean and at 0 K; the search lets the outer 3 to 4 Å of each crystal mix, which for a reactive metal can take up most or all of the contact, as that may be only 11 Å thick", "the search is short and can miss the lowest arrangement, and the barriers have no image lowering or band bending", "the k-mesh is shifted to leave out the zone's centre, so states at a band's very edge aren't sampled; a negative barrier means that the Fermi level lies in the band, and its size is rough", "VASP supplied the band edges' small steps from the k-mesh to the true extrema, and the spin–orbit shift", "the two mixed elements' chemical potentials differ as the energies of formation of AlN and GaN do, or as nearly as the contact allows", "in choosing the cells, any more or less N than a stoichiometric face has was priced at whichever end of the semiconductor's range of chemical potentials favours it least", "AlGaN₂ is an ordered crystal, which stands for the alloy with equal parts", "the search could add or remove outer atoms, so the element that meets the contact needn't be the one that usually ends this face"], "electron_barrier_eV": 1.79, "hole_barrier_eV": 2.39, "hse06_band_gap_eV": 4.18, "interface_energy_J_per_m2": 1.83, "interface_energy_with_no_reservoir_J_per_m2": 2.0, "values_are": "means over the cells", "cells_without_a_result": 0, "barrier_standard_error_eV": 0.27, "barrier_standard_error_is": "from the 0.27 eV by which such a contact's cells usually scatter", "chemical_potentials_against_the_elements_eV": {"Al": -2.6, "Ga": -0.65, "N": -0.65, "Nb": -0.59, "Si": -0.98}, "cells": [{"contact_face": "(103)", "contact_strains_percent": [-4.5, -5.5], "area_angstrom2": 68.5, "formula": "Al32Ga41N74Nb38Si22", "electron_barrier_eV": 1.79, "hole_barrier_eV": 2.39, "interface_energy_J_per_m2": 1.83, "rough_electron_barrier_at_the_opposite_face_eV": 1.25, "k_mesh": [4, 4, 1], "largest_force_eV_per_angstrom": 0.04, "relaxation_settled": true, "thickest_mixed_layer_angstrom": 0.7, "contact_atoms": 60, "contact_atoms_over_3.6_angstrom_from_the_semiconductors": 35, "structure_from_the_learned_potential": {"lattice_angstrom": [[-6.291, 0.0, 0.0], [3.145, -10.896, 0.0], [-3.433, 0.994, 37.298]], "species": ["Si", "Nb", "Nb", "Nb", "Si", "Si", "Nb", "Nb", "Si", "Nb", "Nb", "Nb", "N", "Nb", "Si", "Si", "Nb", "Ga", "N", "N", "N", "N", "N", "N", "N", "N", "Ga", "Ga", "Ga", "Ga", "Ga", "Ga", "Ga", "Ga", "N", "N", "N", "N", "N", "N", "N", "N", "Al", "Al", "Al", "Al", "Al", "Al", "Al", "Al", "N", "N", "N", "N", "N", "N", "N", "N", "Ga", "Ga", "Ga", "Ga", "Ga", "Ga", "Ga", "Ga", "N", "N", "N", "N", "N", "N", "N", "N", "Al", "Al", "Al", "Al", "Al", "Al", "Al", "Al", "N", "N", "N", "N", "N", "N", "N", "N", "Ga", "Ga", "Ga", "Ga", "Ga", "Ga", "Ga", "Ga", "N", "N", "N", "N", "N", "N", "N", "N", "Al", "Al", "Al", "Al", "Al", "Al", "Al", "Al", "N", "N", "N", "N", "N", "N", "N", "N", "Ga", "Ga", "Ga", "Ga", "Ga", "Ga", "Ga", "Ga", "Al", "Al", "N", "N", "N", "N", "N", "N", "N", "Al", "N", "Al", "Al", "Al", "Al", "Al", "N", "N", "Ga", "N", "Ga", "N", "N", "N", "Ga", "Ga", "Ga", "N", "Ga", "N", "Ga", "Ga", "Nb", "Nb", "N", "Si", "Nb", "Si", "Nb", "Nb", "Si", "Nb", "Nb", "Nb", "Si", "Si", "Nb", "Nb", "Nb", "Si", "Nb", "Si", "Nb", "Si", "Nb", "Nb", "Nb", "Si", "Nb", "Si", "Nb", "Si", "Nb", "Nb", "Nb", "Si", "Nb", "Si", "Nb", "Si", "Nb", "Nb", "Nb", "Si", "Nb", "Si", "Nb"], "cartesian_positions_angstrom": [[-4.118, -1.064, -15.384], [2.406, -8.597, -15.327], [-1.77, -0.327, -14.995], [-2.828, -3.107, -14.496], [-2.497, -10.493, -14.39], [-5.029, -4.503, -14.27], [0.282, -6.868, -14.241], [0.204, -2.132, -14.097], [0.557, -9.277, -13.557], [-3.028, -5.972, -13.424], [-3.724, -0.437, -12.771], [-1.78, -8.467, -12.763], [-1.142, -6.536, -12.804], [-0.664, -4.629, -12.486], [-1.71, -2.123, -12.356], [1.988, -7.939, -12.326], [2.47, -10.6, -12.268], [-4.532, -2.99, -12.25], [-3.114, -5.451, -10.707], [-3.182, -0.034, -10.595], [-1.59, -8.233, -10.599], [-1.549, -2.738, -10.588], [1.576, -8.13, -10.555], [-0.035, -5.344, -10.543], [-0.06, -0.02, -10.37], [-4.652, -2.758, -10.35], [-1.584, -6.385, -9.969], [1.577, -6.251, -9.962], [-0.015, -9.096, -9.936], [-3.077, -3.732, -9.84], [-4.721, -0.911, -9.803], [-3.129, -9.034, -9.788], [-1.665, -0.939, -9.762], [0.024, -3.603, -9.756], [0.005, -9.083, -7.958], [1.572, -6.341, -7.969], [-1.571, -6.368, -7.968], [-3.116, -3.65, -7.894], [-3.151, -9.072, -7.882], [-4.72, -0.905, -7.871], [-1.597, -0.924, -7.856], [-0.004, -3.616, -7.851], [-0.006, -5.464, -7.341], [1.558, -8.15, -7.341], [-3.137, -5.473, -7.333], [-1.559, -8.162, -7.333], [3.138, -10.895, -7.298], [-4.696, -2.729, -7.297], [-0.013, -10.876, -7.291], [-1.578, -2.736, -7.259], [-1.57, -8.17, -5.448], [-3.146, -5.457, -5.445], [-4.711, -2.726, -5.423], [1.566, -8.166, -5.453], [-0.002, -5.454, -5.451], [-1.575, -2.724, -5.398], [-3.149, 0.011, -5.42], [-0.006, 0.002, -5.425], [-3.148, -9.071, -4.762], [1.57, -6.356, -4.759], [0.005, -3.64, -4.752], [-0.0, -9.069, -4.751], [-1.572, -6.357, -4.758], [-3.146, -3.644, -4.746], [-4.721, -0.907, -4.748], [-1.577, -0.902, -4.743], [-3.145, -9.08, -2.798], [1.573, -6.356, -2.798], [0.0, -3.632, -2.798], [0.0, -9.08, -2.798], [-1.573, -6.356, -2.798], [-3.145, -3.632, -2.798], [-4.718, -0.908, -2.798], [-1.573, -0.908, -2.798], [-1.573, -8.172, -2.226], [-3.145, -5.448, -2.226], [-4.718, -2.724, -2.226], [1.573, -8.172, -2.226], [0.0, -5.448, -2.226], [-1.573, -2.724, -2.226], [-3.145, 0.0, -2.226], [0.0, 0.0, -2.226], [-1.573, -8.172, -0.334], [-3.145, -5.448, -0.334], [-4.718, -2.724, -0.334], [1.573, -8.172, -0.334], [0.0, -5.448, -0.334], [-1.573, -2.724, -0.334], [-3.145, 0.0, -0.334], [0.0, 0.0, -0.334], [-3.145, -9.08, 0.334], [1.573, -6.356, 0.334], [0.0, -3.632, 0.334], [0.0, -9.08, 0.334], [-1.573, -6.356, 0.334], [-3.145, -3.632, 0.334], [-4.718, -0.908, 0.334], [-1.573, -0.908, 0.334], [-3.145, -9.08, 2.3], [1.573, -6.356, 2.3], [0.0, -3.632, 2.3], [0.0, -9.08, 2.3], [-1.573, -6.356, 2.3], [-3.145, -3.632, 2.3], [-4.718, -0.908, 2.3], [-1.573, -0.908, 2.3], [-1.573, -8.172, 2.872], [-3.145, -5.448, 2.872], [-4.718, -2.724, 2.872], [1.573, -8.172, 2.872], [0.0, -5.448, 2.872], [-1.573, -2.724, 2.872], [-3.145, 0.0, 2.872], [0.0, 0.0, 2.872], [-1.571, -8.166, 4.765], [-3.143, -5.436, 4.771], [-4.716, -2.724, 4.782], [1.568, -8.167, 4.768], [-0.001, -5.436, 4.768], [-1.574, -2.723, 4.781], [-3.149, -0.012, 4.769], [-0.004, -0.014, 4.774], [-3.144, -9.088, 5.392], [1.573, -6.342, 5.406], [0.0, -3.623, 5.438], [-0.003, -9.094, 5.403], [-1.571, -6.345, 5.413], [-3.143, -3.625, 5.447], [-4.718, -0.91, 5.444], [-1.581, -0.911, 5.445], [0.007, -5.433, 7.949], [-3.16, -0.006, 8.005], [-3.141, -9.09, 7.343], [-0.004, -9.106, 7.369], [1.574, -6.336, 7.378], [-4.721, -0.91, 7.431], [0.005, -3.622, 7.421], [-3.136, -3.625, 7.442], [-1.564, -6.34, 7.388], [1.576, -8.176, 7.854], [-1.591, -0.915, 7.437], [-1.576, -8.175, 7.881], [-3.142, -5.448, 7.955], [-3.157, -10.889, 7.955], [-1.558, -2.726, 8.012], [-4.717, -2.721, 8.001], [1.572, -8.175, 9.706], [-1.561, -8.168, 9.753], [-1.527, -6.38, 10.476], [-3.191, -10.884, 9.849], [-1.557, -0.906, 10.607], [-3.142, -5.454, 9.891], [-4.711, -2.725, 9.914], [-1.529, -2.737, 9.957], [0.01, -9.006, 10.429], [1.546, -6.412, 10.467], [-3.15, -9.033, 10.507], [-0.035, -10.899, 9.986], [-3.137, -3.644, 10.586], [0.015, -5.408, 9.894], [0.049, -3.622, 10.648], [-4.834, -0.907, 10.65], [-3.076, -6.964, 12.545], [-0.1, -10.826, 12.612], [0.302, -3.813, 12.669], [0.947, -8.437, 12.8], [-0.017, -5.911, 12.845], [-2.844, -2.494, 12.896], [-3.135, -9.846, 13.16], [-5.242, -1.866, 13.422], [-1.276, -1.044, 13.803], [-4.195, -4.393, 13.925], [-1.056, -8.162, 14.432], [-0.991, -3.503, 14.433], [-2.057, -5.804, 14.592], [-1.354, -10.708, 14.813], [-4.229, -7.27, 14.949], [1.02, -9.992, 15.255], [-3.107, -1.754, 15.606], [-2.935, -9.3, 15.763], [0.004, -5.544, 16.145], [-5.225, -3.194, 16.126], [-0.061, -0.881, 16.208], [0.252, -8.039, 16.653], [-3.124, -4.642, 16.684], [-2.094, -7.337, 17.087], [-1.1, -10.012, 17.454], [-4.428, -6.636, 17.537], [-1.026, -2.91, 17.811], [-2.118, -0.562, 17.898], [2.117, -9.106, 18.049], [-1.292, -5.372, 18.388], [-4.245, -2.003, 18.383], [1.046, -4.677, 18.831], [0.038, -7.35, 19.242], [-2.899, -3.966, 19.236], [-6.33, -0.25, 19.592], [-2.084, -8.798, 19.739], [-3.156, -6.44, 19.798], [0.205, -2.712, 20.111], [0.053, -10.247, 20.191], [-2.12, -2.016, 20.573], [-1.088, -4.71, 20.966], [-4.481, -1.323, 20.983], [2.147, -8.46, 21.429], [1.028, -6.126, 21.409], [-4.211, -3.794, 21.458]]}, "structure_relaxed_in_r2scan": {"lattice_angstrom": [[-6.291, 0.0, 0.0], [3.145, -10.896, 0.0], [-3.578, 0.977, 37.322]], "species": ["Si", "Nb", "Nb", "Nb", "Si", "Si", "Nb", "Nb", "Si", "Nb", "Nb", "Nb", "N", "Nb", "Si", "Si", "Nb", "Ga", "N", "N", "N", "N", "N", "N", "N", "N", "Ga", "Ga", "Ga", "Ga", "Ga", "Ga", "Ga", "Ga", "N", "N", "N", "N", "N", "N", "N", "N", "Al", "Al", "Al", "Al", "Al", "Al", "Al", "Al", "N", "N", "N", "N", "N", "N", "N", "N", "Ga", "Ga", "Ga", "Ga", "Ga", "Ga", "Ga", "Ga", "N", "N", "N", "N", "N", "N", "N", "N", "Al", "Al", "Al", "Al", "Al", "Al", "Al", "Al", "N", "N", "N", "N", "N", "N", "N", "N", "Ga", "Ga", "Ga", "Ga", "Ga", "Ga", "Ga", "Ga", "N", "N", "N", "N", "N", "N", "N", "N", "Al", "Al", "Al", "Al", "Al", "Al", "Al", "Al", "N", "N", "N", "N", "N", "N", "N", "N", "Ga", "Ga", "Ga", "Ga", "Ga", "Ga", "Ga", "Ga", "Al", "Al", "N", "N", "N", "N", "N", "N", "N", "Al", "N", "Al", "Al", "Al", "Al", "Al", "N", "N", "Ga", "N", "Ga", "N", "N", "N", "Ga", "Ga", "Ga", "N", "Ga", "N", "Ga", "Ga", "Nb", "Nb", "N", "Si", "Nb", "Si", "Nb", "Nb", "Si", "Nb", "Nb", "Nb", "Si", "Si", "Nb", "Nb", "Nb", "Si", "Nb", "Si", "Nb", "Si", "Nb", "Nb", "Nb", "Si", "Nb", "Si", "Nb", "Si", "Nb", "Nb", "Nb", "Si", "Nb", "Si", "Nb", "Si", "Nb", "Nb", "Nb", "Si", "Nb", "Si", "Nb"], "cartesian_positions_angstrom": [[-4.024, -1.07, -15.397], [2.504, -8.555, -15.32], [-1.667, -0.29, -15.048], [-2.744, -3.109, -14.474], [-2.396, -10.466, -14.401], [-4.945, -4.459, -14.3], [0.405, -6.862, -14.244], [0.27, -2.115, -14.108], [0.644, -9.27, -13.532], [-3.122, -5.817, -13.032], [-3.615, -0.455, -12.834], [-1.713, -8.43, -12.797], [-1.212, -6.514, -12.934], [-0.532, -4.68, -12.549], [-1.625, -2.172, -12.328], [2.047, -7.984, -12.272], [2.546, -10.621, -12.316], [-4.43, -3.001, -12.28], [-3.152, -5.457, -10.699], [-3.194, -0.036, -10.552], [-1.563, -8.219, -10.586], [-1.563, -2.713, -10.532], [1.585, -8.132, -10.5], [-0.042, -5.342, -10.555], [-0.049, 0.002, -10.366], [-4.657, -2.77, -10.37], [-1.589, -6.382, -9.976], [1.546, -6.272, -9.94], [-0.007, -9.105, -9.936], [-3.085, -3.716, -9.838], [-4.728, -0.914, -9.831], [-3.111, -9.033, -9.797], [-1.666, -0.908, -9.776], [0.014, -3.59, -9.779], [0.004, -9.084, -7.93], [1.568, -6.338, -7.942], [-1.576, -6.362, -7.959], [-3.119, -3.655, -7.88], [-3.144, -9.072, -7.863], [-4.722, -0.914, -7.865], [-1.594, -0.918, -7.845], [-0.005, -3.62, -7.854], [-0.01, -5.456, -7.34], [1.562, -8.157, -7.342], [-3.14, -5.47, -7.329], [-1.558, -8.165, -7.334], [3.141, -10.896, -7.306], [-4.701, -2.73, -7.306], [-0.016, -10.881, -7.3], [-1.576, -2.73, -7.273], [-1.568, -8.168, -5.436], [-3.145, -5.457, -5.433], [-4.711, -2.728, -5.417], [1.568, -8.166, -5.44], [-0.004, -5.452, -5.44], [-1.574, -2.724, -5.397], [-3.15, 0.008, -5.413], [-0.004, 0.001, -5.416], [-3.147, -9.073, -4.767], [1.569, -6.357, -4.763], [0.004, -3.638, -4.758], [0.0, -9.072, -4.758], [-1.572, -6.358, -4.759], [-3.145, -3.642, -4.752], [-4.721, -0.908, -4.755], [-1.577, -0.902, -4.751], [-3.145, -9.08, -2.798], [1.573, -6.356, -2.798], [0.0, -3.632, -2.798], [0.0, -9.08, -2.798], [-1.573, -6.356, -2.798], [-3.145, -3.632, -2.798], [-4.718, -0.908, -2.798], [-1.573, -0.908, -2.798], [-1.573, -8.172, -2.226], [-3.145, -5.448, -2.226], [-4.718, -2.724, -2.226], [1.573, -8.172, -2.226], [0.0, -5.448, -2.226], [-1.573, -2.724, -2.226], [-3.145, 0.0, -2.226], [0.0, 0.0, -2.226], [-1.573, -8.172, -0.334], [-3.145, -5.448, -0.334], [-4.718, -2.724, -0.334], [1.573, -8.172, -0.334], [0.0, -5.448, -0.334], [-1.573, -2.724, -0.334], [-3.145, 0.0, -0.334], [0.0, 0.0, -0.334], [-3.145, -9.08, 0.334], [1.573, -6.356, 0.334], [0.0, -3.632, 0.334], [0.0, -9.08, 0.334], [-1.573, -6.356, 0.334], [-3.145, -3.632, 0.334], [-4.718, -0.908, 0.334], [-1.573, -0.908, 0.334], [-3.145, -9.08, 2.3], [1.573, -6.356, 2.3], [0.0, -3.632, 2.3], [0.0, -9.08, 2.3], [-1.573, -6.356, 2.3], [-3.145, -3.632, 2.3], [-4.718, -0.908, 2.3], [-1.573, -0.908, 2.3], [-1.573, -8.172, 2.872], [-3.145, -5.448, 2.872], [-4.718, -2.724, 2.872], [1.573, -8.172, 2.872], [0.0, -5.448, 2.872], [-1.573, -2.724, 2.872], [-3.145, 0.0, 2.872], [0.0, 0.0, 2.872], [-1.567, -8.169, 4.757], [-3.141, -5.436, 4.761], [-4.712, -2.722, 4.772], [1.572, -8.169, 4.758], [0.003, -5.436, 4.759], [-1.572, -2.721, 4.771], [-3.147, -0.01, 4.762], [-0.003, -0.013, 4.769], [-3.141, -9.086, 5.404], [1.576, -6.346, 5.412], [0.003, -3.622, 5.439], [0.002, -9.093, 5.417], [-1.568, -6.348, 5.415], [-3.14, -3.624, 5.45], [-4.716, -0.909, 5.451], [-1.581, -0.91, 5.453], [0.01, -5.438, 7.951], [-3.162, -0.0, 8.031], [-3.137, -9.086, 7.344], [0.005, -9.103, 7.368], [1.58, -6.342, 7.364], [-4.72, -0.908, 7.423], [0.008, -3.621, 7.401], [-3.134, -3.623, 7.424], [-1.561, -6.345, 7.368], [1.584, -8.173, 7.894], [-1.592, -0.911, 7.429], [-1.567, -8.173, 7.909], [-3.135, -5.45, 7.962], [-3.157, -10.884, 7.971], [-1.554, -2.726, 8.018], [-4.716, -2.721, 8.012], [1.59, -8.165, 9.741], [-1.546, -8.165, 9.767], [-1.516, -6.37, 10.529], [-3.193, -10.874, 9.847], [-1.564, -0.903, 10.604], [-3.126, -5.44, 9.864], [-4.712, -2.729, 9.908], [-1.518, -2.735, 9.939], [0.019, -9.002, 10.472], [1.557, -6.374, 10.497], [-3.123, -9.032, 10.554], [-0.055, -10.898, 9.989], [-3.131, -3.641, 10.58], [0.022, -5.409, 9.851], [0.05, -3.64, 10.653], [-4.857, -0.92, 10.679], [-3.091, -6.99, 12.593], [-0.108, -10.836, 12.611], [0.275, -3.844, 12.683], [0.925, -8.443, 12.828], [-0.016, -5.934, 12.943], [-2.893, -2.5, 12.842], [-3.2, -9.853, 13.188], [-5.284, -1.878, 13.458], [-1.321, -1.066, 13.793], [-4.175, -4.396, 13.902], [-1.095, -8.171, 14.466], [-1.026, -3.52, 14.401], [-2.092, -5.818, 14.64], [-1.38, -10.731, 14.808], [-4.248, -7.276, 14.988], [0.99, -9.993, 15.26], [-3.133, -1.77, 15.633], [-2.96, -9.312, 15.782], [-0.038, -5.552, 16.17], [-5.273, -3.203, 16.099], [-0.113, -0.883, 16.214], [0.208, -8.06, 16.683], [-3.166, -4.64, 16.698], [-2.127, -7.338, 17.109], [-1.143, -10.047, 17.486], [-4.466, -6.643, 17.551], [-1.071, -2.906, 17.82], [-2.158, -0.572, 17.912], [2.083, -9.125, 18.062], [-1.316, -5.378, 18.418], [-4.301, -2.009, 18.372], [1.014, -4.697, 18.865], [0.004, -7.375, 19.268], [-2.935, -3.972, 19.262], [-6.377, -0.263, 19.598], [-2.128, -8.807, 19.763], [-3.19, -6.46, 19.793], [0.145, -2.739, 20.13], [0.006, -10.241, 20.213], [-2.171, -2.026, 20.576], [-1.133, -4.743, 21.049], [-4.529, -1.335, 20.988], [2.109, -8.468, 21.453], [1.015, -6.134, 21.396], [-4.254, -3.804, 21.483]]}}], "notes_on_the_results": {"notes": ["the search could add or remove atoms at the chemical potentials given, as if from a reservoir, and the interface energy includes what that gained; had the two crystals been their only source, with pure elements left over or the alloy's proportions shifted, the same cells would give 2.00 J/m², or less if those elements reacted in turn"]}, "run_times": ["structure search with the learned potential PET-MAD, 2 runs (196 to 207 atoms): 669 to 1,093 s each on 16 vCPUs (AMD EPYC, Intel Xeon).", "r²SCAN relaxation in our DFT code (207 atoms): 437 s on 16 vCPUs (Intel Xeon).", "r²SCAN single point in our DFT code (207 atoms): 2,155 s on 16 vCPUs (Intel Xeon)."]}